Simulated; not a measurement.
{"material": "amorphous Y₀.₆Ta₀.₄O₁.₉ on GaN", "family": "amorphous insulators on GaN and silicon carbide", "design": {"channel": "GaN", "host": "Y", "guest": "Ta", "share": 0.4, "nitrogen": 0}, "what": "one periodic stack of amorphous Y₀.₆Ta₀.₄O₁.₉ and GaN(0001), with two interfaces", "formula": "Ga120Ta14Y22H18N120O77", "method": "Quenched from the melt with the learned potential PET-MAD, and partly relaxed in r²SCAN with the channel's inner planes held. The barriers use this stack's line-up, HSE06 edges for the channel, and dielectric-dependent PBE0 edges for the vibrating glass. The channel is two mirrored halves, whose backs are capped with hydrogen and face each other across a gap.", "check_against_measurements": {"summary": "Barriers for holes were compared with 18 photoemission values from three groups, mostly of simple oxides on GaN. A change of insulator within one group's values was 0.63 eV off, against 1.03 eV for predicting no change, but among the metal oxides alone it was hardly better than predicting no change. Barriers for electrons failed the same check (1.6 eV off, no better than no change), and oxynitrides, the interface's own dipole and the other properties are unchecked.", "properties": {"barrier for holes": {"bar": "missed, with an error in a change of 0.63 eV, where 0.5 was allowed and predicting no change gives 1.03", "least_change_taken_as_resolved": "0.65 eV"}}, "failed": {"barrier for electrons": "an error in a change of 1.63 eV, against a bar of 0.50 and 1.60 for predicting no change"}}, "known_limit": "Against 12 measured cases on GaN and SiC, ten of this method's conduction edges were within about 0.8 eV, as often high as low. MgO's was about 3 eV too low, and that of an oxide of Al and Ti 1.5 eV too high. So a change in the barrier for electrons between insulators was no better than predicting none.", "caveats": ["By our own rule, a cell is partly crystallised if its cations' strongest Bragg peak is over half a perfect crystal's. Glassy ones have 0.15 to 0.4 of it, and some lie between.", "The hybrid's gaps of these glasses can miss those of real films by about 2 eV either way. Silica's is 9.9 eV against a measured 8.9 (Afanas'ev and Stesmans, 2000), and MgO's barriers on GaN are 2.3 eV for holes and 0.1 for electrons, against a measured 1.2 and 2.8 (Supardan and colleagues, 2019)."], "quench_ps": 13.8, "partly_crystallised": false, "strongest_bragg_peak_of_the_cations": 0.307, "barriers_ev": {"electrons": 1.544, "holes": 1.142}, "r2scan_gap_at_one_k_point_ev": 2.283, "largest_force_left_ev_angstrom": 0.087, "structure_from_learned_potential": {"lattice_angstrom": [[9.567, 5.524, 0.0], [-9.567, 5.524, 0.0], [0.0, 0.0, 45.774]], "sites_fractional": [["Ga", 0.0031, 0.5017, 0.6131], ["Ga", 0.1655, 0.8328, 0.6108], ["Ga", 0.0004, 0.0025, 0.6136], ["Ga", 0.167, 0.3343, 0.6129], ["Ga", 0.3388, 0.6687, 0.6133], ["Ga", 0.3334, 0.1654, 0.6124], ["Ga", 0.5048, 0.5042, 0.6123], ["Ga", 0.6703, 0.8366, 0.6138], ["Ga", 0.5013, 0.9993, 0.6137], ["Ga", 0.668, 0.336, 0.6121], ["Ga", 0.837, 0.6704, 0.612], ["Ga", 0.8318, 0.1684, 0.6151], ["N", 0.1713, 0.6673, 0.599], ["N", 0.3346, 0.9992, 0.5988], ["N", 0.1665, 0.1665, 0.599], ["N", 0.3355, 0.5004, 0.5991], ["N", 0.5044, 0.8351, 0.599], ["N", 0.4997, 0.3345, 0.5988], ["N", 0.6705, 0.6705, 0.5988], ["N", 0.8342, 0.0034, 0.5996], ["N", 0.6665, 0.1682, 0.5996], ["N", 0.8371, 0.5034, 0.5987], ["N", 0.0005, 0.837, 0.5983], ["N", 0.9991, 0.3338, 0.5997], ["Ga", 0.1676, 0.6663, 0.5563], ["Ga", 0.3341, 0.0001, 0.5562], ["Ga", 0.1665, 0.1664, 0.5565], ["Ga", 0.3336, 0.5, 0.5564], ["Ga", 0.5009, 0.8336, 0.5565], ["Ga", 0.5, 0.3334, 0.5562], ["Ga", 0.6672, 0.6675, 0.5562], ["Ga", 0.8335, 0.0006, 0.5568], ["Ga", 0.6669, 0.1664, 0.5567], ["Ga", 0.8341, 0.5005, 0.5562], ["Ga", 0.9997, 0.8342, 0.5559], ["Ga", 0.9994, 0.333, 0.5568], ["N", 0.0, 0.5, 0.5422], ["N", 0.1667, 0.8333, 0.5422], ["N", 0.0, 0.0, 0.5422], ["N", 0.1667, 0.3333, 0.5422], ["N", 0.3333, 0.6667, 0.5422], ["N", 0.3333, 0.1667, 0.5422], ["N", 0.5, 0.5, 0.5422], ["N", 0.6667, 0.8333, 0.5422], ["N", 0.5, 0.0, 0.5422], ["N", 0.6667, 0.3333, 0.5422], ["N", 0.8333, 0.6667, 0.5422], ["N", 0.8333, 0.1667, 0.5422], ["Ga", 0.0, 0.5, 0.4995], ["Ga", 0.1667, 0.8333, 0.4995], ["Ga", 0.0, 0.0, 0.4995], ["Ga", 0.1667, 0.3333, 0.4995], ["Ga", 0.3333, 0.6667, 0.4995], ["Ga", 0.3333, 0.1667, 0.4995], ["Ga", 0.5, 0.5, 0.4995], ["Ga", 0.6667, 0.8333, 0.4995], ["Ga", 0.5, 0.0, 0.4995], ["Ga", 0.6667, 0.3333, 0.4995], ["Ga", 0.8333, 0.6667, 0.4995], ["Ga", 0.8333, 0.1667, 0.4995], ["N", 0.1667, 0.6667, 0.4855], ["N", 0.3333, 1.0, 0.4855], ["N", 0.1667, 0.1667, 0.4855], ["N", 0.3333, 0.5, 0.4855], ["N", 0.5, 0.8333, 0.4855], ["N", 0.5, 0.3333, 0.4855], ["N", 0.6667, 0.6667, 0.4855], ["N", 0.8333, 1.0, 0.4855], ["N", 0.6667, 0.1667, 0.4855], ["N", 0.8333, 0.5, 0.4855], ["N", 0.0, 0.8333, 0.4855], ["N", 1.0, 0.3333, 0.4855], ["Ga", 0.1667, 0.6667, 0.4427], ["Ga", 0.3333, 1.0, 0.4427], ["Ga", 0.1667, 0.1667, 0.4427], ["Ga", 0.3333, 0.5, 0.4427], ["Ga", 0.5, 0.8333, 0.4427], ["Ga", 0.5, 0.3333, 0.4427], ["Ga", 0.6667, 0.6667, 0.4427], ["Ga", 0.8333, 1.0, 0.4427], ["Ga", 0.6667, 0.1667, 0.4427], ["Ga", 0.8333, 0.5, 0.4427], ["Ga", 0.0, 0.8333, 0.4427], ["Ga", 1.0, 0.3333, 0.4427], ["N", 0.0, 0.5, 0.4288], ["N", 0.1667, 0.8333, 0.4288], ["N", 0.0, 0.0, 0.4288], ["N", 0.1667, 0.3333, 0.4288], ["N", 0.3333, 0.6667, 0.4288], ["N", 0.3333, 0.1667, 0.4288], ["N", 0.5, 0.5, 0.4288], ["N", 0.6667, 0.8333, 0.4288], ["N", 0.5, 0.0, 0.4288], ["N", 0.6667, 0.3333, 0.4288], ["N", 0.8333, 0.6667, 0.4288], ["N", 0.8333, 0.1667, 0.4288], ["Ga", 0.0, 0.5, 0.386], ["Ga", 0.1667, 0.8333, 0.386], ["Ga", 0.0, 0.0, 0.386], ["Ga", 0.1667, 0.3333, 0.386], ["Ga", 0.3333, 0.6667, 0.386], ["Ga", 0.3333, 0.1667, 0.386], ["Ga", 0.5, 0.5, 0.386], ["Ga", 0.6667, 0.8333, 0.386], ["Ga", 0.5, 0.0, 0.386], ["Ga", 0.6667, 0.3333, 0.386], ["Ga", 0.8333, 0.6667, 0.386], ["Ga", 0.8333, 0.1667, 0.386], ["N", 0.1667, 0.6667, 0.372], ["N", 0.3333, 1.0, 0.372], ["N", 0.1667, 0.1667, 0.372], ["N", 0.3333, 0.5, 0.372], ["N", 0.5, 0.8333, 0.372], ["N", 0.5, 0.3333, 0.372], ["N", 0.6667, 0.6667, 0.372], ["N", 0.8333, 1.0, 0.372], ["N", 0.6667, 0.1667, 0.372], ["N", 0.8333, 0.5, 0.372], ["N", 0.0, 0.8333, 0.372], ["N", 1.0, 0.3333, 0.372], ["H", 0.3333, 1.0, 0.3497], ["H", 0.1667, 0.1667, 0.3497], ["H", 0.3333, 0.5, 0.3497], ["H", 0.5, 0.8333, 0.3497], ["H", 0.6667, 0.6667, 0.3497], ["H", 0.6667, 0.1667, 0.3497], ["H", 0.8333, 0.5, 0.3497], ["H", 0.0, 0.8333, 0.3497], ["H", 1.0, 0.3333, 0.3497], ["Ga", 0.0003, 0.4988, 0.0004], ["Ga", 0.1615, 0.8322, 0.0028], ["Ga", 0.9923, 0.9984, 0.9996], ["Ga", 0.1637, 0.3338, 0.0004], ["Ga", 0.3313, 0.6695, 0.0031], ["Ga", 0.3297, 0.1639, 0.9993], ["Ga", 0.4969, 0.4942, 0.001], ["Ga", 0.6644, 0.8335, 0.0008], ["Ga", 0.4946, 0.9978, 0.0002], ["Ga", 0.6612, 0.3274, 0.0001], ["Ga", 0.8275, 0.6622, 0.9979], ["Ga", 0.8257, 0.1627, 1.0], ["N", 0.1629, 0.6667, 0.0158], ["N", 0.3293, 0.9992, 0.0146], ["N", 0.163, 0.1655, 0.013], ["N", 0.3311, 0.4991, 0.0143], ["N", 0.4993, 0.8351, 0.0146], ["N", 0.4953, 0.3273, 0.0146], ["N", 0.6636, 0.6646, 0.0138], ["N", 0.8294, 0.9998, 0.0148], ["N", 0.6616, 0.1626, 0.0147], ["N", 0.8299, 0.4966, 0.0129], ["N", 0.9919, 0.8313, 0.0135], ["N", 0.9948, 0.3288, 0.0136], ["Ga", 0.1661, 0.6666, 0.0577], ["Ga", 0.3335, 0.0005, 0.057], ["Ga", 0.1664, 0.1665, 0.0562], ["Ga", 0.3334, 0.4995, 0.057], ["Ga", 0.5009, 0.8346, 0.0571], ["Ga", 0.4994, 0.3319, 0.0569], ["Ga", 0.6667, 0.6664, 0.0564], ["Ga", 0.8331, 0.0003, 0.0569], ["Ga", 0.6663, 0.1663, 0.0568], ["Ga", 0.8329, 0.5, 0.056], ["Ga", 0.998, 0.8329, 0.0564], ["Ga", 0.9991, 0.3326, 0.0565], ["N", 0.0, 0.5, 0.0707], ["N", 0.1667, 0.8333, 0.0707], ["N", 0.0, 0.0, 0.0707], ["N", 0.1667, 0.3333, 0.0707], ["N", 0.3333, 0.6667, 0.0707], ["N", 0.3333, 0.1667, 0.0707], ["N", 0.5, 0.5, 0.0707], ["N", 0.6667, 0.8333, 0.0707], ["N", 0.5, 0.0, 0.0707], ["N", 0.6667, 0.3333, 0.0707], ["N", 0.8333, 0.6667, 0.0707], ["N", 0.8333, 0.1667, 0.0707], ["Ga", 0.0, 0.5, 0.1135], ["Ga", 0.1667, 0.8333, 0.1135], ["Ga", 0.0, 0.0, 0.1135], ["Ga", 0.1667, 0.3333, 0.1135], ["Ga", 0.3333, 0.6667, 0.1135], ["Ga", 0.3333, 0.1667, 0.1135], ["Ga", 0.5, 0.5, 0.1135], ["Ga", 0.6667, 0.8333, 0.1135], ["Ga", 0.5, 0.0, 0.1135], ["Ga", 0.6667, 0.3333, 0.1135], ["Ga", 0.8333, 0.6667, 0.1135], ["Ga", 0.8333, 0.1667, 0.1135], ["N", 0.1667, 0.6667, 0.1275], ["N", 0.3333, 1.0, 0.1275], ["N", 0.1667, 0.1667, 0.1275], ["N", 0.3333, 0.5, 0.1275], ["N", 0.5, 0.8333, 0.1275], ["N", 0.5, 0.3333, 0.1275], ["N", 0.6667, 0.6667, 0.1275], ["N", 0.8333, 1.0, 0.1275], ["N", 0.6667, 0.1667, 0.1275], ["N", 0.8333, 0.5, 0.1275], ["N", 0.0, 0.8333, 0.1275], ["N", 1.0, 0.3333, 0.1275], ["Ga", 0.1667, 0.6667, 0.1702], ["Ga", 0.3333, 1.0, 0.1702], ["Ga", 0.1667, 0.1667, 0.1702], ["Ga", 0.3333, 0.5, 0.1702], ["Ga", 0.5, 0.8333, 0.1702], ["Ga", 0.5, 0.3333, 0.1702], ["Ga", 0.6667, 0.6667, 0.1702], ["Ga", 0.8333, 1.0, 0.1702], ["Ga", 0.6667, 0.1667, 0.1702], ["Ga", 0.8333, 0.5, 0.1702], ["Ga", 0.0, 0.8333, 0.1702], ["Ga", 1.0, 0.3333, 0.1702], ["N", 0.0, 0.5, 0.1842], ["N", 0.1667, 0.8333, 0.1842], ["N", 0.0, 0.0, 0.1842], ["N", 0.1667, 0.3333, 0.1842], ["N", 0.3333, 0.6667, 0.1842], ["N", 0.3333, 0.1667, 0.1842], ["N", 0.5, 0.5, 0.1842], ["N", 0.6667, 0.8333, 0.1842], ["N", 0.5, 0.0, 0.1842], ["N", 0.6667, 0.3333, 0.1842], ["N", 0.8333, 0.6667, 0.1842], ["N", 0.8333, 0.1667, 0.1842], ["Ga", 0.0, 0.5, 0.227], ["Ga", 0.1667, 0.8333, 0.227], ["Ga", 0.0, 0.0, 0.227], ["Ga", 0.1667, 0.3333, 0.227], ["Ga", 0.3333, 0.6667, 0.227], ["Ga", 0.3333, 0.1667, 0.227], ["Ga", 0.5, 0.5, 0.227], ["Ga", 0.6667, 0.8333, 0.227], ["Ga", 0.5, 0.0, 0.227], ["Ga", 0.6667, 0.3333, 0.227], ["Ga", 0.8333, 0.6667, 0.227], ["Ga", 0.8333, 0.1667, 0.227], ["N", 0.1667, 0.6667, 0.2409], ["N", 0.3333, 1.0, 0.2409], ["N", 0.1667, 0.1667, 0.2409], ["N", 0.3333, 0.5, 0.2409], ["N", 0.5, 0.8333, 0.2409], ["N", 0.5, 0.3333, 0.2409], ["N", 0.6667, 0.6667, 0.2409], ["N", 0.8333, 1.0, 0.2409], ["N", 0.6667, 0.1667, 0.2409], ["N", 0.8333, 0.5, 0.2409], ["N", 0.0, 0.8333, 0.2409], ["N", 1.0, 0.3333, 0.2409], ["H", 0.3333, 1.0, 0.2632], ["H", 0.1667, 0.1667, 0.2632], ["H", 0.3333, 0.5, 0.2632], ["H", 0.5, 0.8333, 0.2632], ["H", 0.6667, 0.6667, 0.2632], ["H", 0.6667, 0.1667, 0.2632], ["H", 0.8333, 0.5, 0.2632], ["H", 0.0, 0.8333, 0.2632], ["H", 1.0, 0.3333, 0.2632], ["O", 0.838, 0.9895, 0.7039], ["O", 0.4444, 0.2479, 0.7539], ["O", 0.646, 0.0743, 0.7418], ["O", 0.2714, 0.024, 0.7245], ["O", 0.0391, 0.516, 0.9614], ["O", 0.7864, 0.1378, 0.9596], ["Y", 0.4925, 0.4782, 0.7426], ["Y", 0.5023, 0.3241, 0.9299], ["O", 0.1947, 0.9006, 0.8582], ["Y", 0.0011, 0.2078, 0.6842], ["O", 0.9469, 0.664, 0.7722], ["O", 0.6804, 0.8412, 0.9607], ["Ta", 0.817, 0.995, 0.9318], ["O", 0.9074, 0.2648, 0.7219], ["O", 0.4462, 0.4785, 0.8301], ["O", 0.6405, 0.519, 0.7804], ["O", 0.7174, 0.0279, 0.7896], ["Ta", 0.0242, 0.3263, 0.8496], ["O", 0.382, 0.6748, 0.8649], ["Y", 0.485, 0.3218, 0.805], ["O", 0.3302, 0.1557, 0.6526], ["O", 0.3168, 0.3533, 0.7773], ["O", 0.1674, 0.3555, 0.8737], ["Ta", 0.5308, 0.8198, 0.8445], ["O", 0.9466, 0.6667, 0.888], ["Y", 0.7592, 0.4562, 0.8709], ["O", 0.3271, 0.6806, 0.9631], ["O", 0.5133, 0.4752, 0.9618], ["O", 0.1776, 0.6998, 0.8194], ["O", 0.7559, 0.8092, 0.7767], ["Ta", 0.228, 0.0815, 0.8686], ["O", 0.3252, 0.149, 0.8337], ["O", 0.3571, 0.8895, 0.7591], ["O", 0.9628, 0.4555, 0.8551], ["O", 0.7102, 0.8435, 0.8489], ["O", 0.4972, 0.1142, 0.7908], ["O", 0.1779, 0.2254, 0.71], ["O", 0.679, 0.8292, 0.6552], ["O", 0.9744, 0.0242, 0.9599], ["Y", 0.1476, 0.1749, 0.9311], ["Y", 0.6694, 0.1569, 0.8203], ["Ta", 0.5044, 0.684, 0.6801], ["O", 0.1614, 0.9721, 0.779], ["O", 0.1204, 0.5499, 0.9087], ["O", 0.7363, 0.3055, 0.9069], ["Y", 0.8804, 0.9983, 0.8082], ["O", 0.8252, 0.6525, 0.9573], ["Ta", 0.3058, 0.9649, 0.9347], ["O", 0.438, 0.6244, 0.7597], ["O", 0.6079, 0.504, 0.8974], ["O", 0.5423, 0.3893, 0.703], ["O", 0.8476, 0.6814, 0.6536], ["O", 0.9232, 0.8366, 0.8197], ["Ta", 0.8539, 0.8567, 0.682], ["Y", 0.1907, 0.1591, 0.7534], ["O", 0.827, 0.5835, 0.8273], ["Y", 0.1691, 0.6918, 0.8696], ["Y", 0.6546, 0.0434, 0.6873], ["O", 0.1604, 0.8436, 0.9623], ["Ta", 0.0192, 0.6665, 0.6767], ["O", 0.8403, 0.3165, 0.7842], ["O", 0.4734, 0.9993, 0.9597], ["O", 0.5323, 0.8251, 0.707], ["O", 0.6761, 0.3707, 0.6516], ["O", 0.6321, 0.3131, 0.838], ["O", 0.1419, 0.8232, 0.6511], ["Ta", 0.686, 0.5022, 0.678], ["O", 0.64, 0.2864, 0.9605], ["Y", 0.6406, 0.6578, 0.9349], ["O", 0.1678, 0.3273, 0.6528], ["Y", 0.8992, 0.8218, 0.8671], ["O", 0.1623, 0.7239, 0.7037], ["O", 0.0532, 0.0513, 0.8602], ["O", 0.6648, 0.0064, 0.9129], ["O", 0.9787, 0.1409, 0.7697], ["O", 0.4764, 0.7695, 0.8066], ["Ta", 0.8084, 0.6826, 0.7925], ["O", 0.8228, 0.1641, 0.6553], ["O", 0.2638, 0.8168, 0.9112], ["O", 0.6849, 0.6784, 0.6975], ["O", 0.5118, 0.1113, 0.7047], ["O", 0.3166, 0.1536, 0.9582], ["Y", 0.3376, 0.3291, 0.6772], ["O", 0.8672, 0.1548, 0.8409], ["Y", 0.9776, 0.5303, 0.8058], ["Y", 0.0061, 0.659, 0.9343], ["O", 0.1031, 0.4032, 0.8139], ["O", 0.0166, 0.5282, 0.6533], ["O", 0.4919, 0.9851, 0.6536], ["O", 0.3832, 0.5485, 0.9195], ["O", 0.5125, 0.9768, 0.8466], ["Y", 0.3207, 0.9871, 0.6774], ["O", 0.8498, 0.541, 0.6991], ["O", 0.3261, 0.2539, 0.8945], ["O", 0.5293, 0.5217, 0.6533], ["O", 0.1744, 0.3557, 0.9589], ["O", 0.986, 0.8262, 0.7029], ["Y", 0.1247, 0.8195, 0.7425], ["O", 0.3968, 0.5268, 0.703], ["O", 0.9775, 0.9939, 0.6544], ["O", 0.3752, 0.6728, 0.6528], ["O", 0.9578, 0.14, 0.911], ["Ta", 0.6504, 0.1523, 0.932], ["Y", 0.3992, 0.4716, 0.8751], ["Y", 0.3312, 0.5332, 0.7996], ["O", 0.8026, 0.8423, 0.9093], ["Ta", 0.4554, 0.0857, 0.7446], ["O", 0.4702, 0.1159, 0.9137], ["Y", 0.5582, 0.8437, 0.7599], ["Ta", 0.8369, 0.1847, 0.7578], ["O", 0.1749, 0.9999, 0.9111], ["Y", 0.2902, 0.9379, 0.8096], ["Ta", 0.2241, 0.5311, 0.9388]]}, "structure_after_r2scan": {"lattice_angstrom": [[9.567, 5.524, 0.0], [-9.567, 5.524, 0.0], [0.0, 0.0, 45.774]], "sites_fractional": [["Ga", 0.0037, 0.5018, 0.6127], ["Ga", 0.166, 0.8326, 0.6106], ["Ga", 0.0007, 0.0019, 0.6132], ["Ga", 0.1676, 0.3338, 0.6129], ["Ga", 0.3394, 0.6684, 0.613], ["Ga", 0.3338, 0.1645, 0.6124], ["Ga", 0.5053, 0.5037, 0.6122], ["Ga", 0.6709, 0.8361, 0.6135], ["Ga", 0.5022, 0.999, 0.6137], ["Ga", 0.6686, 0.3359, 0.6119], ["Ga", 0.8373, 0.6697, 0.6118], ["Ga", 0.8327, 0.1679, 0.6151], ["N", 0.1721, 0.6675, 0.5988], ["N", 0.3354, 0.9987, 0.5987], ["N", 0.1671, 0.1659, 0.5989], ["N", 0.3361, 0.5001, 0.599], ["N", 0.5052, 0.835, 0.5989], ["N", 0.5001, 0.334, 0.5988], ["N", 0.671, 0.67, 0.5987], ["N", 0.8348, 0.003, 0.5994], ["N", 0.6675, 0.1682, 0.5996], ["N", 0.8376, 0.5032, 0.5985], ["N", 0.0008, 0.8365, 0.5982], ["N", 0.9999, 0.3337, 0.5997], ["Ga", 0.1677, 0.6664, 0.5562], ["Ga", 0.3343, 0.0002, 0.5562], ["Ga", 0.1665, 0.1664, 0.5565], ["Ga", 0.3335, 0.4999, 0.5564], ["Ga", 0.501, 0.8338, 0.5565], ["Ga", 0.4998, 0.3334, 0.5562], ["Ga", 0.6672, 0.6676, 0.5562], ["Ga", 0.8334, 0.0006, 0.5568], ["Ga", 0.667, 0.1665, 0.5568], ["Ga", 0.8341, 0.5006, 0.5561], ["Ga", 0.9998, 0.8342, 0.5559], ["Ga", 0.9995, 0.3329, 0.5568], ["N", 0.0, 0.5, 0.5422], ["N", 0.1667, 0.8333, 0.5422], ["N", 0.0, 0.0, 0.5422], ["N", 0.1667, 0.3333, 0.5422], ["N", 0.3333, 0.6667, 0.5422], ["N", 0.3333, 0.1667, 0.5422], ["N", 0.5, 0.5, 0.5422], ["N", 0.6667, 0.8333, 0.5422], ["N", 0.5, 0.0, 0.5422], ["N", 0.6667, 0.3333, 0.5422], ["N", 0.8333, 0.6667, 0.5422], ["N", 0.8333, 0.1667, 0.5422], ["Ga", 0.0, 0.5, 0.4995], ["Ga", 0.1667, 0.8333, 0.4995], ["Ga", 0.0, 0.0, 0.4995], ["Ga", 0.1667, 0.3333, 0.4995], ["Ga", 0.3333, 0.6667, 0.4995], ["Ga", 0.3333, 0.1667, 0.4995], ["Ga", 0.5, 0.5, 0.4995], ["Ga", 0.6667, 0.8333, 0.4995], ["Ga", 0.5, 0.0, 0.4995], ["Ga", 0.6667, 0.3333, 0.4995], ["Ga", 0.8333, 0.6667, 0.4995], ["Ga", 0.8333, 0.1667, 0.4995], ["N", 0.1667, 0.6667, 0.4855], ["N", 0.3333, 1.0, 0.4855], ["N", 0.1667, 0.1667, 0.4855], ["N", 0.3333, 0.5, 0.4855], ["N", 0.5, 0.8333, 0.4855], ["N", 0.5, 0.3333, 0.4855], ["N", 0.6667, 0.6667, 0.4855], ["N", 0.8333, 1.0, 0.4855], ["N", 0.6667, 0.1667, 0.4855], ["N", 0.8333, 0.5, 0.4855], ["N", 0.0, 0.8333, 0.4855], ["N", 1.0, 0.3333, 0.4855], ["Ga", 0.1667, 0.6667, 0.4427], ["Ga", 0.3333, 1.0, 0.4427], ["Ga", 0.1667, 0.1667, 0.4427], ["Ga", 0.3333, 0.5, 0.4427], ["Ga", 0.5, 0.8333, 0.4427], ["Ga", 0.5, 0.3333, 0.4427], ["Ga", 0.6667, 0.6667, 0.4427], ["Ga", 0.8333, 1.0, 0.4427], ["Ga", 0.6667, 0.1667, 0.4427], ["Ga", 0.8333, 0.5, 0.4427], ["Ga", 0.0, 0.8333, 0.4427], ["Ga", 1.0, 0.3333, 0.4427], ["N", 0.0, 0.5, 0.4288], ["N", 0.1667, 0.8333, 0.4288], ["N", 0.0, 0.0, 0.4288], ["N", 0.1667, 0.3333, 0.4288], ["N", 0.3333, 0.6667, 0.4288], ["N", 0.3333, 0.1667, 0.4288], ["N", 0.5, 0.5, 0.4288], ["N", 0.6667, 0.8333, 0.4288], ["N", 0.5, 0.0, 0.4288], ["N", 0.6667, 0.3333, 0.4288], ["N", 0.8333, 0.6667, 0.4288], ["N", 0.8333, 0.1667, 0.4288], ["Ga", 0.0, 0.5, 0.386], ["Ga", 0.1667, 0.8333, 0.386], ["Ga", 0.0, 0.0, 0.386], ["Ga", 0.1667, 0.3333, 0.386], ["Ga", 0.3333, 0.6667, 0.386], ["Ga", 0.3333, 0.1667, 0.386], ["Ga", 0.5, 0.5, 0.386], ["Ga", 0.6667, 0.8333, 0.386], ["Ga", 0.5, 0.0, 0.386], ["Ga", 0.6667, 0.3333, 0.386], ["Ga", 0.8333, 0.6667, 0.386], ["Ga", 0.8333, 0.1667, 0.386], ["N", 0.1667, 0.6667, 0.372], ["N", 0.3333, 1.0, 0.372], ["N", 0.1667, 0.1667, 0.372], ["N", 0.3333, 0.5, 0.372], ["N", 0.5, 0.8333, 0.372], ["N", 0.5, 0.3333, 0.372], ["N", 0.6667, 0.6667, 0.372], ["N", 0.8333, 1.0, 0.372], ["N", 0.6667, 0.1667, 0.372], ["N", 0.8333, 0.5, 0.372], ["N", 0.0, 0.8333, 0.372], ["N", 1.0, 0.3333, 0.372], ["H", 0.3333, 1.0, 0.3497], ["H", 0.1667, 0.1667, 0.3497], ["H", 0.3333, 0.5, 0.3497], ["H", 0.5, 0.8333, 0.3497], ["H", 0.6667, 0.6667, 0.3497], ["H", 0.6667, 0.1667, 0.3497], ["H", 0.8333, 0.5, 0.3497], ["H", 0.0, 0.8333, 0.3497], ["H", 1.0, 0.3333, 0.3497], ["Ga", 0.002, 0.5, 0.0001], ["Ga", 0.1633, 0.833, 0.0023], ["Ga", 0.9948, 0.9999, 0.9996], ["Ga", 0.1655, 0.3349, 0.0002], ["Ga", 0.3329, 0.6701, 0.0026], ["Ga", 0.3321, 0.1647, 0.9989], ["Ga", 0.4986, 0.4943, 0.0005], ["Ga", 0.6664, 0.8345, 0.0008], ["Ga", 0.4965, 0.9985, 0.9999], ["Ga", 0.6632, 0.3279, 0.0002], ["Ga", 0.8293, 0.6629, 0.9976], ["Ga", 0.8278, 0.1637, 0.0], ["N", 0.1649, 0.6677, 0.0156], ["N", 0.3313, 0.0, 0.0143], ["N", 0.1657, 0.167, 0.0128], ["N", 0.3331, 0.5, 0.014], ["N", 0.5009, 0.8356, 0.0144], ["N", 0.4971, 0.3279, 0.0145], ["N", 0.665, 0.665, 0.0135], ["N", 0.8316, 0.0009, 0.0147], ["N", 0.6632, 0.1627, 0.0146], ["N", 0.8317, 0.4975, 0.0128], ["N", 0.9939, 0.8322, 0.0133], ["N", 0.9968, 0.33, 0.0135], ["Ga", 0.1661, 0.6667, 0.0575], ["Ga", 0.3338, 0.0007, 0.0568], ["Ga", 0.1669, 0.1667, 0.0561], ["Ga", 0.3336, 0.4997, 0.0568], ["Ga", 0.5008, 0.8345, 0.057], ["Ga", 0.4995, 0.3322, 0.0567], ["Ga", 0.667, 0.6665, 0.0562], ["Ga", 0.8333, 0.0005, 0.0568], ["Ga", 0.6663, 0.1661, 0.0568], ["Ga", 0.8331, 0.5, 0.056], ["Ga", 0.9982, 0.8329, 0.0563], ["Ga", 0.9993, 0.3327, 0.0565], ["N", 0.0, 0.5, 0.0707], ["N", 0.1667, 0.8333, 0.0707], ["N", 0.0, 0.0, 0.0707], ["N", 0.1667, 0.3333, 0.0707], ["N", 0.3333, 0.6667, 0.0707], ["N", 0.3333, 0.1667, 0.0707], ["N", 0.5, 0.5, 0.0707], ["N", 0.6667, 0.8333, 0.0707], ["N", 0.5, 0.0, 0.0707], ["N", 0.6667, 0.3333, 0.0707], ["N", 0.8333, 0.6667, 0.0707], ["N", 0.8333, 0.1667, 0.0707], ["Ga", 0.0, 0.5, 0.1135], ["Ga", 0.1667, 0.8333, 0.1135], ["Ga", 0.0, 0.0, 0.1135], ["Ga", 0.1667, 0.3333, 0.1135], ["Ga", 0.3333, 0.6667, 0.1135], ["Ga", 0.3333, 0.1667, 0.1135], ["Ga", 0.5, 0.5, 0.1135], ["Ga", 0.6667, 0.8333, 0.1135], ["Ga", 0.5, 0.0, 0.1135], ["Ga", 0.6667, 0.3333, 0.1135], ["Ga", 0.8333, 0.6667, 0.1135], ["Ga", 0.8333, 0.1667, 0.1135], ["N", 0.1667, 0.6667, 0.1275], ["N", 0.3333, 1.0, 0.1275], ["N", 0.1667, 0.1667, 0.1275], ["N", 0.3333, 0.5, 0.1275], ["N", 0.5, 0.8333, 0.1275], ["N", 0.5, 0.3333, 0.1275], ["N", 0.6667, 0.6667, 0.1275], ["N", 0.8333, 1.0, 0.1275], ["N", 0.6667, 0.1667, 0.1275], ["N", 0.8333, 0.5, 0.1275], ["N", 0.0, 0.8333, 0.1275], ["N", 1.0, 0.3333, 0.1275], ["Ga", 0.1667, 0.6667, 0.1702], ["Ga", 0.3333, 1.0, 0.1702], ["Ga", 0.1667, 0.1667, 0.1702], ["Ga", 0.3333, 0.5, 0.1702], ["Ga", 0.5, 0.8333, 0.1702], ["Ga", 0.5, 0.3333, 0.1702], ["Ga", 0.6667, 0.6667, 0.1702], ["Ga", 0.8333, 1.0, 0.1702], ["Ga", 0.6667, 0.1667, 0.1702], ["Ga", 0.8333, 0.5, 0.1702], ["Ga", 0.0, 0.8333, 0.1702], ["Ga", 1.0, 0.3333, 0.1702], ["N", 0.0, 0.5, 0.1842], ["N", 0.1667, 0.8333, 0.1842], ["N", 0.0, 0.0, 0.1842], ["N", 0.1667, 0.3333, 0.1842], ["N", 0.3333, 0.6667, 0.1842], ["N", 0.3333, 0.1667, 0.1842], ["N", 0.5, 0.5, 0.1842], ["N", 0.6667, 0.8333, 0.1842], ["N", 0.5, 0.0, 0.1842], ["N", 0.6667, 0.3333, 0.1842], ["N", 0.8333, 0.6667, 0.1842], ["N", 0.8333, 0.1667, 0.1842], ["Ga", 0.0, 0.5, 0.227], ["Ga", 0.1667, 0.8333, 0.227], ["Ga", 0.0, 0.0, 0.227], ["Ga", 0.1667, 0.3333, 0.227], ["Ga", 0.3333, 0.6667, 0.227], ["Ga", 0.3333, 0.1667, 0.227], ["Ga", 0.5, 0.5, 0.227], ["Ga", 0.6667, 0.8333, 0.227], ["Ga", 0.5, 0.0, 0.227], ["Ga", 0.6667, 0.3333, 0.227], ["Ga", 0.8333, 0.6667, 0.227], ["Ga", 0.8333, 0.1667, 0.227], ["N", 0.1667, 0.6667, 0.2409], ["N", 0.3333, 1.0, 0.2409], ["N", 0.1667, 0.1667, 0.2409], ["N", 0.3333, 0.5, 0.2409], ["N", 0.5, 0.8333, 0.2409], ["N", 0.5, 0.3333, 0.2409], ["N", 0.6667, 0.6667, 0.2409], ["N", 0.8333, 1.0, 0.2409], ["N", 0.6667, 0.1667, 0.2409], ["N", 0.8333, 0.5, 0.2409], ["N", 0.0, 0.8333, 0.2409], ["N", 1.0, 0.3333, 0.2409], ["H", 0.3333, 1.0, 0.2632], ["H", 0.1667, 0.1667, 0.2632], ["H", 0.3333, 0.5, 0.2632], ["H", 0.5, 0.8333, 0.2632], ["H", 0.6667, 0.6667, 0.2632], ["H", 0.6667, 0.1667, 0.2632], ["H", 0.8333, 0.5, 0.2632], ["H", 0.0, 0.8333, 0.2632], ["H", 1.0, 0.3333, 0.2632], ["O", 0.8388, 0.9863, 0.7037], ["O", 0.4454, 0.2454, 0.7537], ["O", 0.6463, 0.0711, 0.7418], ["O", 0.2727, 0.023, 0.7247], ["O", 0.0416, 0.5186, 0.9611], ["O", 0.7922, 0.1406, 0.9595], ["Y", 0.4876, 0.4736, 0.7424], ["Y", 0.5123, 0.3271, 0.9289], ["O", 0.2054, 0.9054, 0.8578], ["Y", 0.0038, 0.2044, 0.6843], ["O", 0.9511, 0.6616, 0.7712], ["O", 0.684, 0.8439, 0.9607], ["Ta", 0.8237, 0.9993, 0.9324], ["O", 0.9013, 0.2549, 0.7208], ["O", 0.4578, 0.481, 0.8302], ["O", 0.6404, 0.5168, 0.7788], ["O", 0.7235, 0.0259, 0.7891], ["Ta", 0.0294, 0.3252, 0.8492], ["O", 0.3806, 0.6704, 0.8636], ["Y", 0.4923, 0.3225, 0.805], ["O", 0.3308, 0.153, 0.6525], ["O", 0.3208, 0.3525, 0.7776], ["O", 0.1753, 0.356, 0.8727], ["Ta", 0.5327, 0.8184, 0.8446], ["O", 0.9512, 0.67, 0.8868], ["Y", 0.7638, 0.4576, 0.8699], ["O", 0.33, 0.682, 0.9627], ["O", 0.5148, 0.4739, 0.9612], ["O", 0.1832, 0.7019, 0.8191], ["O", 0.7638, 0.8073, 0.7753], ["Ta", 0.234, 0.0843, 0.8677], ["O", 0.3271, 0.1506, 0.8324], ["O", 0.3576, 0.8888, 0.7594], ["O", 0.9662, 0.4535, 0.8544], ["O", 0.7123, 0.8474, 0.8506], ["O", 0.5041, 0.1149, 0.7903], ["O", 0.1826, 0.2259, 0.7104], ["O", 0.6808, 0.8275, 0.6547], ["O", 0.9813, 0.0272, 0.9598], ["Y", 0.156, 0.1781, 0.9308], ["Y", 0.6746, 0.1555, 0.8204], ["Ta", 0.5054, 0.683, 0.6799], ["O", 0.1605, 0.9696, 0.7795], ["O", 0.1219, 0.5501, 0.9082], ["O", 0.7317, 0.3091, 0.9074], ["Y", 0.8864, 0.9934, 0.8074], ["O", 0.8274, 0.6536, 0.957], ["Ta", 0.308, 0.9659, 0.9343], ["O", 0.4362, 0.6221, 0.7594], ["O", 0.6141, 0.5086, 0.897], ["O", 0.5433, 0.388, 0.7028], ["O", 0.8483, 0.6805, 0.6533], ["O", 0.9089, 0.82, 0.8214], ["Ta", 0.8547, 0.8549, 0.6816], ["Y", 0.1941, 0.1572, 0.7538], ["O", 0.8247, 0.5643, 0.8241], ["Y", 0.1709, 0.6929, 0.8692], ["Y", 0.6583, 0.0461, 0.6876], ["O", 0.1619, 0.8437, 0.9619], ["Ta", 0.0213, 0.6682, 0.6767], ["O", 0.8446, 0.3147, 0.7832], ["O", 0.4777, 0.0004, 0.9593], ["O", 0.5351, 0.825, 0.7066], ["O", 0.6763, 0.3707, 0.6512], ["O", 0.631, 0.3054, 0.839], ["O", 0.1435, 0.8249, 0.6508], ["Ta", 0.6875, 0.5009, 0.6781], ["O", 0.6432, 0.2872, 0.9609], ["Y", 0.6409, 0.6593, 0.935], ["O", 0.1693, 0.3245, 0.6526], ["Y", 0.9031, 0.8304, 0.869], ["O", 0.1668, 0.7266, 0.7032], ["O", 0.0592, 0.0529, 0.8584], ["O", 0.6748, 0.0141, 0.9123], ["O", 0.9826, 0.1378, 0.7688], ["O", 0.489, 0.7677, 0.8065], ["Ta", 0.8099, 0.675, 0.7916], ["O", 0.8259, 0.1625, 0.6551], ["O", 0.2666, 0.8183, 0.9107], ["O", 0.6855, 0.6768, 0.6968], ["O", 0.5133, 0.1105, 0.7047], ["O", 0.3216, 0.1538, 0.9576], ["Y", 0.3395, 0.327, 0.6771], ["O", 0.8742, 0.1549, 0.839], ["Y", 0.9862, 0.529, 0.8048], ["Y", 0.0066, 0.6597, 0.9337], ["O", 0.1089, 0.4033, 0.8137], ["O", 0.0178, 0.5316, 0.6527], ["O", 0.4948, 0.9865, 0.6536], ["O", 0.3839, 0.549, 0.9192], ["O", 0.5095, 0.973, 0.8446], ["Y", 0.3222, 0.9849, 0.6777], ["O", 0.852, 0.539, 0.6987], ["O", 0.3334, 0.2549, 0.894], ["O", 0.5298, 0.5201, 0.653], ["O", 0.1759, 0.3564, 0.9587], ["O", 0.9877, 0.8243, 0.7021], ["Y", 0.129, 0.8188, 0.7428], ["O", 0.3967, 0.5257, 0.7024], ["O", 0.9778, 0.9922, 0.654], ["O", 0.3776, 0.6729, 0.6523], ["O", 0.9655, 0.1387, 0.9104], ["Ta", 0.6524, 0.153, 0.9323], ["Y", 0.4054, 0.4734, 0.8751], ["Y", 0.338, 0.5326, 0.8004], ["O", 0.8043, 0.8438, 0.9102], ["Ta", 0.458, 0.084, 0.7449], ["O", 0.4727, 0.1139, 0.9133], ["Y", 0.564, 0.8407, 0.7596], ["Ta", 0.8391, 0.1801, 0.7577], ["O", 0.1766, 0.0002, 0.9104], ["Y", 0.2962, 0.9391, 0.8098], ["Ta", 0.2248, 0.5318, 0.9386]]}, "definitions": "The barrier for holes is the channel's valence edge less the insulator's, and that for electrons is the insulator's conduction edge less the channel's. By our own rule, the glass's valence edge passes over one filled level for every 20 anions, which in oxides usually puts it 0.2 to 0.7 eV under the highest, and with nitrogen can put it further. Its conduction edge passes over up to as many empty levels that are spread over fewer than ten atoms.", "run_times": ["r²SCAN and HSE06 on the channel's crystal (4 atoms): 11 s on 16 vCPUs (Intel Xeon).", "melt, quench and vibrations of the glass with PET-MAD, 6 runs (99 atoms): 1,949 to 2,070 s each on 4 vCPUs (AMD EPYC).", "r²SCAN relaxation of the glass in the DFT code, 6 runs (99 atoms): 254 to 506 s each on 16 vCPUs (AMD EPYC).", "levels of the glass in the DFT code, once with HSE06 and twice with dielectric-dependent PBE0, 6 runs (99 atoms): 186 to 446 s each on 16 vCPUs (AMD EPYC, Intel Xeon).", "melt and quench of the insulator on the channel with PET-MAD, 10 runs (281 atoms): 1,383 to 4,446 s each on 16 vCPUs (AMD EPYC).", "r²SCAN relaxation of the stack in the DFT code, 10 runs (371 atoms): 373 to 1,500 s each on 16 vCPUs (AMD EPYC, Intel Xeon)."]}